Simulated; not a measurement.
{"formula": "Cs2EuAt4", "space_group": "I4/mmm", "property": "refractive index and optical absorption", "method": {"name": "r²SCAN+rVV10 by independent particles, moved to HSE06's gap, without excitons, local fields, phonons or spin–orbit coupling", "program": "dft", "known_error": "We have no test on magnets, and in our tests on 54 other crystals with direct gaps over 1.2 eV, it missed the refractive index measured below the gap by 3% on average."}, "notes": ["Spin–orbit coupling, which is left out, may change the gap and this spectrum.", "The onsets share the error of HSE06's gap. In our tests on three rock-salt chalcogenides of divalent europium, HSE06's gap was 1 to 1.5 eV narrower than the measured one, and we have no test on its other compounds.", "The remaining notes are on the crystal's structure and ground state.", "Nearly all the compounds of At from which the hull is built are copies of like elements' compounds, so a missing competing phase is likelier than usual.", "r²SCAN puts Eu's filled 4f levels too high, which narrows the gap of a compound of divalent Eu or closes it, and its volume can be 5% too small. Spin–orbit coupling, left out unless a result names it, is strong in At. In our r²SCAN tests it raised four astatides' formation energies by 0.2 eV per At atom, lowered KAtF₄'s by as much, and narrowed the astatides' gaps by up to 0.9 eV.", "The ground state's band edges weren't searched for again with spin–orbit coupling, so its gap with that may be too wide. The ground state's two gaps alone don't show whether spin–orbit coupling has inverted the bands.", "The gap in r²SCAN+rVV10 is typically 20 to 30% too narrow, by our tests.", "With spin–orbit coupling a gap in r²SCAN+rVV10 is usually too narrow, unless the bands are inverted, so it needn't be nearer the real one than the gap without.", "r²SCAN+rVV10 can choose the wrong magnetic order, or give one to a crystal that really has none."], "caution": "Some of these results are doubtful; see the notes after them.", "structure": {"cell": {"a": 6.396, "c": 19.557}, "sites": [["Cs", "4e", 0, 0, 0.3635], ["Eu", "2a", 0, 0, 0], ["At", "4c", 0, 0.5, 0], ["At", "4e", 0, 0, 0.1681]], "relaxed_in": "r²SCAN+rVV10", "starting_structure": "a guess, made by putting other elements into another crystal's structure, with its cell estimated from like compounds, by learned potentials and a fit to DFT's volumes"}, "values": {"refractive_index_at_long_wavelengths": 1.78, "electronic_permittivity": 3.16, "refractive_index_at_589_nm": 1.82, "refractive_index_at_589_nm_by_polarisation": {"across c": 1.83, "along c": 1.82}, "birefringence_at_long_wavelengths": 0.002, "birefringence_at_589_nm": 0.003, "abbe_number": 22, "onset_of_direct_absorption_at_1_per_μm_eV": 3.25, "onset_above_band_gap_eV": 0.25, "onset_of_direct_absorption_at_10_per_μm_eV": 3.92, "direct_absorption_at_589_nm_per_μm": 0, "efficiency_of_an_ideal_solar_cell_0.5_μm_thick_by_direct_absorption_percent": 2.6}, "ground_state": {"method": "r²SCAN+rVV10", "program": "dft", "energy_above_hull_meV_per_atom": 55, "magnetic_order": "antiferromagnetic"}, "notes_on_the_results": {"notes": ["Every transition is moved up by 1.87 eV, which makes the least direct gap 2.99 eV, as in HSE06. That is also its band gap.", "The transition across r²SCAN+rVV10's least direct gap is weak: its Kane energy 2|p|²/m is 0.08 eV, as a mean over polarisations. That is summed over the 3 transitions within about 0.03 eV of the lowest. The first transition at that point whose mean Kane energy is 1 eV or more lies 2.47 eV higher.", "Some polarisation reaches 1 per μm at 3.24 eV, and at 3.73 eV all of them do, a spread of 0.50 eV. By axis, it is first reached at 3.24 eV across c and 3.73 eV along c.", "Up to 10 eV, the mean ε₂, smoothed by 0.1 eV, has peaks of 0.86 at 4.0 eV, 4.6 at 6.6 eV, 5.0 at 7.4 eV and 5.1 at 9.1 eV.", "Sunlight (AM1.5G) offers 1.9 mA/cm² above the band gap of 2.99 eV, of which a film 500 nm thick on a mirror, with no reflection at its front, absorbs 1.1. With only the radiative loss of a perfect absorber with that gap, a film's efficiency would be 2.6%. That is as uncertain as the absorption near the edge.", "The shift exceeds the gap that it corrects, so the strength of the absorption near the edge is uncertain. Where that absorption is strong, the index is uncertain too, even at long wavelengths. In a magnet one shift for all transitions is crude, and those within an ion's own shell, which colour many such crystals, are missing. With At, spin–orbit coupling could lower the edge by anything from almost nothing to about 1.2 eV, and no value from this spectrum is corrected for that. If p, d or f levels of At form a band edge, spin–orbit coupling mixes them, which can brighten a weak or forbidden transition, though not one that parity forbids, and can shrink the spread between polarisations. r²SCAN+rVV10 misplaces the f levels of Eu, so the transitions from or to them are unreliable."]}, "run_times": {"this_property": ["HSE06 single point with band energies (14 atoms, 15 k-points, bands at 5 k-points, spin-polarised): 1.9 min on 32 vCPUs (Intel Xeon).", "r²SCAN+rVV10 single point with independent-particle optics, 2 runs (14 atoms, 64 k-points, spin-polarised): 83 s (1 k-point for the optics, 54 empty bands) and 1.7 h (151 empty bands, k·p interpolation between the k-points) on 16 vCPUs (Intel Xeon).", "Together these used 28 vCPU-hours."]}}